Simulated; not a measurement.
{"film": "amorphous Ga–Zn oxide (Ga:Zn = 1:2)", "defect": "a proton", "series": "Protons in whole cells of amorphous In–Ga–Zn oxides, from film to film", "method": "Plane-wave PAW DFT in our DFT code, at the one k-point (¼, ¼, ¼) and at the film's own fixed lattice. r²SCAN found the structures, with the middle of a smooth cutoff at 330 eV in the searches and then at 540 eV. HSE06, DD-PBE0 and HISS are single points at those structures, at 510 eV. DD-PBE0 has 1/ε∞ = 0.302 of exact exchange, by the film's calculated ε∞, and HISS is a double range-separated hybrid. An even number of electrons was relaxed without spin, and then tested for a lower magnetic state in r²SCAN, but not in the hybrids. \"HSE06, relaxed\" has each structure converged again in HSE06. The search alone was at the k-point (½, ½, ½). A site is named by the metals about its O in the perfect film. The proton was relaxed from three starts on every O, and from more on the lower ones, with no anneal of the film. The hydride was relaxed in holes throughout the cell, and again about the lowest. A minimum or a hop wasn't kept if its atoms that move over 0.5 Å are 20 or more, and form a chain across the cell, and so join their own images. A glass can relax for good when it's disturbed. So at low or limiting minima the defect was undone and the film relaxed, and any gain of over 0.05 eV was added back there, and at each minimum that is nearer to that film than to the first. That test can miss a gain, so a low site may still owe some of its depth to one. It can also find a gain that a form hadn't taken, which puts that form too high. At −1, H was also searched throughout the cell as a hydroxyl beside two electrons that metals trap, mostly by drawing two metals together as the O between them made way. That search was at (¼, ¼, ¼), and passed over any form whose undoing left the glass itself lower. Each such form has its own correction for images. It had no hops, so how fast it arises is unknown. Hops between those minima were then tried in rounds, the likeliest to carry the flow first, by nudged elastic bands or from guessed saddles, and each saddle was converged and relaxed down both sides. It gets the lesser of their gains, and lies no lower than either. A converged elastic band also joins its own ends, at its top, and a low one that failed to was run longer, with twice the images. A band can step over a narrow saddle or a gain, or pass through a minimum or a hop that spans the cell, and so may join its ends too low. The search paired only minima whose O lie within 3.5 Å in the perfect film, and tried at most two hops between two O. But the film can shift two O together, so a last stage also allowed pairs whose O lie further apart, and any hop that was guessed to be low. It tried those that were likely to lower the way across, in up to six rounds. The long-range barrier is the top of the lowest way that was found from a site to its own periodic image, over the cell's lowest site, without the zero-point energy. The diffusivity D is that of one defect in equilibrium on the whole periodic network, as the mean of three axes. The search aims at the lowest way in any direction, so D is often that of one channel, which repeats from cell to cell. Rates are from harmonic transition-state theory with quantum modes and no thermal expansion, times Skodje and Truhlar's tunnelling factor for a parabolic barrier. A prefactor is one saddle's rate divided by exp(−barrier/kT), so it includes the zero-point energy, which the barrier leaves out. Every method's rate has r²SCAN's prefactor, in which any other mode within 15 cm⁻¹ of zero counts as 15. The modes are the whole cell's, at the search's settings. A site's share of the time includes its vibrations' free energy, and a rate from the lowest site counts only for that site's share. Only the sites and saddles that matter most were converged at 540 eV, and have their own hybrids and modes. The rest keep the search's energies, moved as those moved on average, though a hybrid can reorder them by a few tenths of an eV. A linear fit of ours, of the hybrids' energies to interatomic distances, then picked any further minima of charge +1 that a hybrid might put under the lowest, and up to three of those were converged too. One was passed over if it lay in another relaxed film, or if its own or a neighbour's undoing showed a gain in r²SCAN, or by that fit one of over half its depth in a hybrid. No value is the fit's. It also picked saddles to converge, where their assumed heights made a hybrid's way across seem too low or too high. A step's free energy is never taken as lower than that of either end. Where unconverged minima more than halved D in that way, the weightiest were converged too. A missed hop would make D too low, and a missed deeper site too high. A real film also has rarer and deeper sites than one cell, and other defects that trap, so fewer defects should move more slowly there. A formation energy has the Fermi level at the same method's conduction edge, with the atoms at rest, counts O from ½O₂ and H from ½H₂, and has Kumagai and Oba's correction for a charge's images, as the mean over the cell's converged structures at that charge. The level is the Fermi level at which the lowest forms that were found at the two charges tie, wherever they lie in the cell. It's counted from that edge, so one in the gap is negative. D at the edge is for the Fermi level at the conduction edge, if the proton freely becomes the cell's lowest hydride or, where that was searched, its lowest hydroxyl beside two trapped electrons, which are assumed not to move. It counts H's own three modes in each. A hydride can in fact hop, which may raise it by several decades where the (+1/−1) level is in the gap, while a lower form at −1 would lower it. In, Ga and Zn count as bonded to O within 2.65, 2.35 and 2.5 Å, and to H within 2.45, 2.2 and 2.25. A bond to O is broken or made if it passes that by 0.15 Å on both sides.", "film's_making": "The film is modelled by 7 cubic, periodic and stoichiometric cells of 156 atoms, with no surface and no hydrogen of their own. A learned potential cooled each from a melt, at 30 K/ps from 1,900 to 700 K, at no pressure. Most compositions were cooled more slowly, but those like this one then tend to crystallise. 1 more of this film's cells was dropped for beginning to crystallise. r²SCAN relaxed the cells to zero pressure, though a cube keeps a shear stress of about 1 GPa, and aged them: it put a vacancy (neutral, and +2) or a proton at each O, or a hydride beside each metal atom, relaxed, undid that and relaxed again, and kept any form that was over 0.04 eV lower with no O–O or metal–metal bond. A wider search can still find lower ones. A sputtered or ALD film isn't made so, and its structure may differ.", "known_errors": "In six cells of different compositions, r²SCAN's search went on with more starts at every O and about 70% more hops, but within its limits on which minima it pairs. That moved the barrier by at most 0.04 eV (3%), and D at 300 °C by at most 0.4 of a decade. An anneal by a learned potential, of 32 ps at up to 900 K, then led to a deeper site in two, by 0.12 and 0.18 eV (9 and 15% of the barrier, and about a decade in D), or in all six, by up to 0.5, if changes that span the cell count. In 14 cells the lowest site and the two weightiest saddles were converged again in a cell eight times as large, in r²SCAN at the lower cutoff and with no new search. The heights of 27 saddles moved by 0.12 eV (root mean square; 9% of the mean barrier), and by up to 0.3, while 1 didn't converge. None of those cells was of lowered density. Some of a site's depth in a hybrid may be a gain of the film's that r²SCAN lacks. The remaining tests were of single hops in such films. At the full cutoff and with opposite finite differences, 12 hops' r²SCAN prefactors moved by 0.08 of a decade (root mean square; 20%), but the harmonic approximation itself wasn't tested. At the same structures, 31 r²SCAN barriers differed in VASP by 0.05 eV (root mean square; 6%). Against the RPA at the same structures, 36 barriers of defects with H were on average 12% lower in r²SCAN, and 7 to 8% in HSE06 and DD-PBE0, while HISS's scattered by 12%. For 24 of bare vacancies, the root mean square difference was 5% in HSE06 and DD-PBE0, 10% in r²SCAN and 14% in HISS.", "lab_check": "For H⁺ in crystalline In₂O₃, HSE06's diffusivity at 450 °C was 6 times the measured one, within our bar of 30 times, but its activation energy was 44% (0.21 eV) too high, which misses our bar of 25%. In amorphous InGaZnO₄, HSE06's diffusivity (a geometric mean of eight cells) was off from four measured ones by a factor of 12 (from the logarithms' root mean square), within the bar of 30, being about 12 times too low at 100 °C and 19 times too high at 400. Its activation energy was 54% (0.44 eV) over the slope through those four, which misses the bar of 25%, and the other methods' were 46 to 68% over. The search was widened after the first comparison, in which HSE06 had a factor of 14 and 61%. The four are from one study, by way of a later paper's figure, of films rich in H whose ratio we took to be 1:1:1, and don't lie on one line: deuterium's slope up to 200 °C is 0.89 eV, and H's from 300 °C is 1.29. In crystalline ZnO, where we set no bar as measured slopes disagree, HSE06's diffusivity at 300 °C was about 85 times two measured ones, which traps may lower. Models of films' anneals and transistors' drift that were built on like calculations have missed their tests against measurements.", "cell": {"name": "cell 1", "atoms": "Ga24 Zn48 O84", "side_Å": 12.56, "film's_density_g/cm³": 5.14, "defects_per_cm³": "5e+20"}, "search": "384 relaxations and 370 tried hops (10 of them in the last stage) gave 310 minima and 294 saddles that were kept. Of those, 8 sites and 20 tops were converged at 540 eV and kept, which in r²SCAN at 300 °C have 96% of the defect's time and 63% of the resistance. The main ones are given.", "lowest_sites": [{"site": "O 145 (GaZn2)", "hydrogen": [{"nearest_O_Å": 0.97, "next_O_Å": 2.45, "between_those_O_Å": 3.14, "nearest_O's_metals": "Zn at 2.00 Å (3 O), Zn at 2.11 Å (4 O), Ga at 2.32 Å (5 O)", "Bader_charge_e": 0.59}], "film's_change": {"furthest_move": "Ga by 0.57 Å", "move_over_0.5_Å": "1 Ga", "bonds_made": "1 Ga–O"}, "over_the_lowest_eV": {"r²SCAN": 0.0, "HSE06": 0.02, "DD-PBE0": 0.05, "HISS": 0.14, "HSE06, relaxed": 0.01}, "share_of_the_defect's_time_in_r²SCAN": {"100 °C": "84%", "400 °C": "75%"}}, {"site": "O 103 (GaZn2)", "hydrogen": [{"nearest_O_Å": 0.996, "next_O_Å": 1.66, "between_those_O_Å": 2.65, "nearest_O's_metals": "Ga at 1.86 Å (4 O), Zn at 1.95 Å (4 O)", "Bader_charge_e": 0.63}], "film's_change": {"furthest_move": "Zn by 1.42 Å", "move_over_0.5_Å": "4 Zn and 1 O", "bonds_broken": "4 Zn–O", "bonds_made": "2 Zn–O"}, "over_the_lowest_eV": {"r²SCAN": 0.01, "HSE06": 0.01, "DD-PBE0": 0.0, "HISS": 0.01, "HSE06, relaxed": 0.0}, "share_of_the_defect's_time_in_r²SCAN": {"100 °C": "1%", "400 °C": "1%"}}, {"site": "O 133 (GaZn2)", "hydrogen": [{"nearest_O_Å": 0.983, "next_O_Å": 1.98, "between_those_O_Å": 2.89, "nearest_O's_metals": "Ga at 1.94 Å (4 O), Zn at 2.06 Å (4 O), Zn at 2.20 Å (4 O)", "Bader_charge_e": 0.61}], "film's_change": {"furthest_move": "O by 0.25 Å"}, "over_the_lowest_eV": {"r²SCAN": 0.01, "HSE06": 0.0, "DD-PBE0": 0.02, "HISS": 0.05, "HSE06, relaxed": 0.0}, "share_of_the_defect's_time_in_r²SCAN": {"100 °C": "2%", "400 °C": "2%"}}, {"site": "O 86 (Zn4)", "hydrogen": [{"nearest_O_Å": 0.971, "next_O_Å": 2.34, "between_those_O_Å": 3.21, "nearest_O's_metals": "Zn at 2.02 Å (4 O), Zn at 2.08 Å (5 O)", "Bader_charge_e": 0.58}], "film's_change": {"furthest_move": "Zn by 1.28 Å", "move_over_0.5_Å": "3 Zn", "bonds_broken": "4 Zn–O", "bonds_made": "2 Zn–O"}, "over_the_lowest_eV": {"r²SCAN": 0.01, "HSE06": 0.02, "DD-PBE0": 0.0, "HISS": 0.0, "HSE06, relaxed": 0.01}, "share_of_the_defect's_time_in_r²SCAN": {"100 °C": "1%", "400 °C": "2%"}}], "lowest_way_across_in_r²SCAN": {"steps": 22, "sites": "O 73 (GaZn3), O 130 (Zn4), O 124 (GaZn2), O 103 (GaZn2), O 93 (Ga2Zn2), O 86 (Zn4), O 80 (Zn3), O 139 (Zn4), O 73 (GaZn3)"}, "limiting_steps": [{"step": "the proton moves to another O", "top": "a saddle", "sites": ["GaZn2", "GaZn3"], "H_moves_Å": 3.37, "film's_change": {"furthest_move": "Zn by 0.85 Å", "move_over_0.5_Å": "2 Zn and 3 O", "bonds_broken": "3 Zn–O", "bonds_made": "1 Ga–O"}, "hydrogen": [{"nearest_O_Å": 1.15, "next_O_Å": 1.35, "between_those_O_Å": 2.49, "nearest_O's_metals": "Ga at 1.92 Å (4 O), Zn at 1.97 Å (4 O), Zn at 2.07 Å (4 O)", "Bader_charge_e": 0.61}], "atoms_within_3.5_Å_of_the_moving_H_xyz": "H 0.00 0.00 0.00; O -0.75 -0.85 -0.17; O 0.99 0.90 0.15; Zn -1.60 0.20 -1.61; Ga 0.59 -2.21 -0.36; Ga 1.56 0.17 1.76; Zn -0.12 2.58 -0.09; O 1.88 -1.73 0.82; O 0.14 -0.67 2.62; O -1.87 1.88 -0.57; Zn -2.42 -1.22 1.00; O -0.20 0.34 -2.97; O 0.95 -2.19 -2.15; Zn 1.59 -0.47 -2.83; Zn 2.51 1.97 -0.93", "imaginary_wavenumber_cm⁻¹": 642, "over_the_lowest_site_eV": {"r²SCAN": 1.3, "HSE06": 1.38, "DD-PBE0": 1.44, "HISS": 1.56, "HSE06, relaxed": 1.38}, "prefactor_from_r²SCAN's_lowest_site_THz": {"100 °C": 150.0, "200 °C": 75.0, "300 °C": 48.0, "400 °C": 34.0}, "share_of_the_network's_resistance_in_r²SCAN": {"100 °C": "20%", "400 °C": "21%"}}, {"step": "the proton turns on its O", "top": "a saddle", "sites": ["GaZn2"], "H_moves_Å": 2.7, "film's_change": {"furthest_move": "O by 0.71 Å", "move_over_0.5_Å": "2 O and 1 Zn", "bonds_broken": "2 Zn–O", "bonds_made": "1 Ga–O"}, "hydrogen": [{"nearest_O_Å": 0.957, "next_O_Å": 2.55, "between_those_O_Å": 3.16, "nearest_O's_metals": "Ga at 1.87 Å (4 O), Zn at 1.92 Å (4 O)", "Bader_charge_e": 0.56}], "atoms_within_3.5_Å_of_the_moving_H_xyz": "H 0.00 0.00 0.00; O 0.83 0.39 -0.28; Zn -1.65 -0.08 1.56; Ga 2.35 -0.69 -0.30; O -0.23 -1.26 2.21; Zn 1.14 2.19 -0.89; O -1.80 -1.93 0.25; O -2.61 0.58 -0.11; Ga -2.23 -0.94 -1.23; Zn -0.05 -2.62 0.73; O 1.73 -2.38 -0.02; O -1.01 -1.11 -2.58; O -1.31 1.79 2.21; O 1.76 1.08 2.60; Ga 1.20 -0.56 3.17; Zn 0.86 -1.14 -3.15; O 2.75 -0.53 -2.08", "imaginary_wavenumber_cm⁻¹": 456, "over_the_lowest_site_eV": {"r²SCAN": 1.21, "HSE06": 1.24, "DD-PBE0": 1.24, "HISS": 1.29, "HSE06, relaxed": 1.24}, "prefactor_from_r²SCAN's_lowest_site_THz": {"100 °C": 17.0, "200 °C": 18.0, "300 °C": 19.0, "400 °C": 20.0}, "share_of_the_network's_resistance_in_r²SCAN": {"100 °C": "21%", "400 °C": "8%"}, "sets_the_barrier_in": ["HISS"]}, {"step": "the proton moves to another O", "top": "a saddle", "sites": ["GaZn3", "GaZn3"], "H_moves_Å": 1.63, "film's_change": {"furthest_move": "Ga by 0.30 Å"}, "hydrogen": [{"nearest_O_Å": 1.205, "next_O_Å": 1.27, "between_those_O_Å": 2.33, "nearest_O's_metals": "Ga at 1.91 Å (4 O), Zn at 1.98 Å (4 O), Zn at 2.09 Å (4 O)", "Bader_charge_e": 0.59}], "atoms_within_3.5_Å_of_the_moving_H_xyz": "H 0.00 0.00 0.00; O 0.30 -0.40 -1.10; O 0.46 0.67 0.97; Ga 1.91 0.17 -0.23; Zn -0.43 0.95 -2.35; Zn 0.68 2.56 0.10; Zn -2.38 -1.07 0.67; O 0.27 -2.45 1.35; Zn -0.06 0.67 2.83; O -0.73 2.58 -1.23; O -1.61 -0.72 2.47; O 2.33 1.83 -0.78; O 2.83 -1.29 0.23; Zn 0.44 -1.88 -2.57; O -3.30 -0.38 -0.88; Ga 2.06 -2.35 1.52", "imaginary_wavenumber_cm⁻¹": 1171, "over_the_lowest_site_eV": {"r²SCAN": 1.21, "HSE06": 1.2, "DD-PBE0": 1.2, "HISS": 1.24, "HSE06, relaxed": 1.2}, "prefactor_from_r²SCAN's_lowest_site_THz": {"100 °C": 6.9, "200 °C": 2.9, "300 °C": 1.8, "400 °C": 1.3}, "share_of_the_network's_resistance_in_r²SCAN": {"100 °C": "14%", "400 °C": "3%"}, "sets_the_barrier_in": ["HSE06", "HSE06, relaxed"]}, {"step": "the proton moves to another O, with its O–H bond whole at the top", "top": "a saddle", "sites": ["Zn4", "GaZn3"], "H_moves_Å": 2.07, "film's_change": {"furthest_move": "Zn by 1.28 Å", "move_over_0.5_Å": "1 Zn and 2 O", "bonds_broken": "1 Zn–O", "bonds_made": "2 Zn–O"}, "hydrogen": [{"nearest_O_Å": 0.986, "next_O_Å": 1.89, "between_those_O_Å": 2.63, "nearest_O's_metals": "Ga at 1.88 Å (4 O), Zn at 1.99 Å (4 O), Zn at 2.13 Å (5 O)", "Bader_charge_e": 0.63}], "atoms_within_3.5_Å_of_the_moving_H_xyz": "H 0.00 0.00 0.00; O 0.30 -0.02 -0.94; O -1.38 0.99 0.82; Zn -0.21 1.89 -1.14; Zn -0.65 -1.69 -1.85; Ga 1.94 -0.50 -1.73; O -2.32 -1.36 -0.83; Zn 0.94 -2.41 1.16; Zn -1.76 -0.21 2.27; O 0.30 -2.87 -0.60; O -0.43 -1.57 2.47; Zn -2.89 0.49 -0.45; O 1.02 3.03 -0.27; O 2.42 -1.18 1.88; O -2.03 1.95 -1.77", "imaginary_wavenumber_cm⁻¹": 98, "over_the_lowest_site_eV": {"r²SCAN": 1.17, "HSE06": 1.23, "DD-PBE0": 1.27, "HISS": 1.36, "HSE06, relaxed": 1.24}, "prefactor_from_r²SCAN's_lowest_site_THz": {"100 °C": 0.22, "200 °C": 0.22, "300 °C": 0.21, "400 °C": 0.21}, "share_of_the_network's_resistance_in_r²SCAN": {"100 °C": "2%", "400 °C": "2%"}, "sets_the_barrier_in": ["r²SCAN"]}, {"step": "the proton moves to another O", "top": "a saddle", "sites": ["Zn3", "GaZn3"], "H_moves_Å": 2.49, "film's_change": {"furthest_move": "Zn by 0.69 Å", "move_over_0.5_Å": "1 Zn and 1 O", "bonds_broken": "1 Zn–O"}, "hydrogen": [{"nearest_O_Å": 1.209, "next_O_Å": 1.28, "between_those_O_Å": 2.4, "nearest_O's_metals": "Zn at 1.98 Å (4 O), Zn at 1.98 Å (4 O), Ga at 2.06 Å (5 O)", "Bader_charge_e": 0.61}], "atoms_within_3.5_Å_of_the_moving_H_xyz": "H 0.00 0.00 0.00; O -0.89 0.28 0.77; O 1.23 0.11 -0.33; Zn 0.85 0.18 1.69; Zn -1.47 1.78 -0.39; Zn 1.54 1.84 -1.15; Zn 2.74 -0.94 -0.12; O -0.21 2.27 -1.79; O 1.41 -1.67 1.92; Ga -2.15 -0.33 2.28; O -2.70 0.76 -1.56; Zn -0.03 -2.92 1.89", "imaginary_wavenumber_cm⁻¹": 1172, "over_the_lowest_site_eV": {"r²SCAN": 1.18, "HSE06": 1.19, "DD-PBE0": 1.23, "HISS": 1.33, "HSE06, relaxed": 1.19}, "prefactor_from_r²SCAN's_lowest_site_THz": {"100 °C": 91.0, "200 °C": 31.0, "300 °C": 16.0, "400 °C": 11.0}, "share_of_the_network's_resistance_in_r²SCAN": {"100 °C": "1%", "400 °C": "2%"}, "sets_the_barrier_in": ["DD-PBE0"]}], "long-range_barrier_eV": {"r²SCAN": 1.17, "HSE06": 1.2, "DD-PBE0": 1.23, "HISS": 1.29, "HSE06, relaxed": 1.2}, "its_range_across_methods": {"eV": 0.12, "percent_of_their_mean": 10}, "that_barrier_plus_the_lowest_site's_formation_energy_eV": {"r²SCAN": 0.48, "HSE06": 0.77, "DD-PBE0": 1.28, "HISS": 1.15, "HSE06, relaxed": 0.78}, "level_(+1/−1)_between_the_lowest_forms,_with_H⁻_alone_at_−1,_from_the_conduction_edge_eV": {"r²SCAN": 0.49, "HSE06": 0.28, "DD-PBE0": -0.23, "HISS": -0.09, "HSE06, relaxed": 0.26}, "that_level_with_the_lower_of_H⁻_and_a_hydroxyl_beside_two_trapped_electrons_eV": {"r²SCAN": 0.49, "HSE06": 0.28, "DD-PBE0": -0.23, "HISS": -0.09, "HSE06, relaxed": 0.26}, "methods_agree_on_that_one's_sign": false, "diffusivity": {"100 °C": {"log10_of_D_in_cm²/s": {"r²SCAN": -17.0, "HSE06": -17.1, "DD-PBE0": -16.9, "HISS": -17.0, "HSE06, relaxed": -17.3}, "range_in_decades": 0.4, "log10_of_D_at_the_edge": {"r²SCAN": -17.0, "HSE06": -17.1, "DD-PBE0": -23.8, "HISS": -20.7, "HSE06, relaxed": -17.3}, "proton's_over_deuteron's_in_r²SCAN": 2.4}, "200 °C": {"log10_of_D_in_cm²/s": {"r²SCAN": -13.7, "HSE06": -13.8, "DD-PBE0": -13.7, "HISS": -13.7, "HSE06, relaxed": -13.9}, "range_in_decades": 0.3, "log10_of_D_at_the_edge": {"r²SCAN": -13.7, "HSE06": -13.8, "DD-PBE0": -18.9, "HISS": -16.4, "HSE06, relaxed": -13.9}, "proton's_over_deuteron's_in_r²SCAN": 2.0}, "300 °C": {"log10_of_D_in_cm²/s": {"r²SCAN": -11.6, "HSE06": -11.7, "DD-PBE0": -11.6, "HISS": -11.5, "HSE06, relaxed": -11.8}, "range_in_decades": 0.3, "log10_of_D_at_the_edge": {"r²SCAN": -11.6, "HSE06": -11.7, "HSE06, relaxed": -11.8}, "proton's_over_deuteron's_in_r²SCAN": 1.8}, "400 °C": {"log10_of_D_in_cm²/s": {"r²SCAN": -10.1, "HSE06": -10.2, "DD-PBE0": -10.2, "HISS": -10.1, "HSE06, relaxed": -10.3}, "range_in_decades": 0.2, "log10_of_D_at_the_edge": {"r²SCAN": -10.1, "HSE06": -10.2, "DD-PBE0": -13.4, "HISS": -11.6, "HSE06, relaxed": -10.3}, "proton's_over_deuteron's_in_r²SCAN": 1.7}}, "Arrhenius_fit_of_D": {"activation_energy_eV": {"r²SCAN": 1.14, "HSE06": 1.14, "DD-PBE0": 1.12, "HISS": 1.15, "HSE06, relaxed": 1.15}, "log10_of_D0_in_cm²/s": {"r²SCAN": -1.6, "HSE06": -1.7, "DD-PBE0": -1.8, "HISS": -1.4, "HSE06, relaxed": -1.7}}, "notes": ["The defect was undone at 79 minima of charge +1, and the film gained under 0.05 eV at each.", "At 2 of these sites and saddles the modes failed, or didn't suit a minimum or a saddle, so the others' stand in."], "run_times": ["rough r²SCAN relaxations of a search, in our DFT code, 80 runs (156 atoms): 7 to 19 s each on one H200.", "rough r²SCAN searches for saddles, from guesses or nudged elastic bands, with their descents, in our DFT code, 118 runs (157 atoms): 23 to 137 s each on one H200.", "rough r²SCAN searches for saddles, from guesses or nudged elastic bands, with their descents, in our DFT code, 2 runs (157 atoms): 39 to 52 s each on one H100.", "rough r²SCAN relaxations of a search, in our DFT code, 2 runs (156 atoms): 8 s each on one H100.", "rough r²SCAN nudged elastic bands with twice the images, and their saddles and descents, in our DFT code (157 atoms): 36 s on one H200.", "rough r²SCAN searches for saddles, from guesses or nudged elastic bands, with their descents, in our DFT code, 10 runs (157 atoms): 221 to 994 s each on 8 vCPUs (AMD EPYC, Intel Xeon).", "rough r²SCAN relaxations of a search, in our DFT code, 3 runs (156 atoms): 67 to 94 s each on 8 vCPUs (AMD EPYC).", "r²SCAN relaxation and single point, in our DFT code, 7 runs (157 atoms): 11 to 16 s each on one H200.", "single points in HSE06, DD-PBE0, HISS, with the search for lower states, in our DFT code, 17 runs (157 atoms): 33 to 58 s each on one H200.", "HSE06 relaxation and single point, in our DFT code, 7 runs (157 atoms): 18 to 34 s each on one H200.", "the whole cell's rough r²SCAN force constants, by finite differences, in our DFT code, 17 runs (157 atoms): 94 to 121 s each on one H200.", "r²SCAN saddle search and single point, in our DFT code, 10 runs (157 atoms): 11 to 15 s each on one H200.", "HSE06 saddle search and single point, in our DFT code, 10 runs (157 atoms): 20 to 27 s each on one H200.", "the molecule H₂ in each method, in our DFT code (2 atoms): 42 s on one H200.", "r²SCAN relaxation and single point, in our DFT code (157 atoms): 180 s on 8 vCPUs (AMD EPYC).", "single points in HSE06, DD-PBE0, HISS, with the search for lower states, in our DFT code, 11 runs (157 atoms): 35 to 49 s each on one H100.", "HSE06 relaxation and single point, in our DFT code (157 atoms): 25 s on one H100.", "the whole cell's rough r²SCAN force constants, by finite differences, in our DFT code, 11 runs (157 atoms): 106 to 171 s each on one H100.", "r²SCAN saddle search and single point, in our DFT code, 10 runs (157 atoms): 154 to 362 s each on 8 vCPUs (AMD EPYC, Intel Xeon).", "HSE06 saddle search and single point, in our DFT code, 10 runs (157 atoms): 22 to 36 s each on one H100."]}